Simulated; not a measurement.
{"film": "amorphous In–Ga–Zn oxide (In:Ga:Zn = 2:2:1)", "defect": "one added H", "method": "Plane-wave PAW DFT in VASP 6.6.1, with the potentials In_d, Ga_d_GW, Zn, O and H, at 450 eV, in a periodic amorphous cell of about 72 metal atoms, made self-consistent at the one k-point (¼, ¼, ¼). Each run begins with a rough one in PBEsol, which in a charged cell gives a BRMIX warning, as it starts from neutral atoms. Every run is a single point at a structure that r²SCAN relaxed in our DFT code, in a cell that a learned potential had quenched. A defect's structure is a minimum from a search about one site. It needn't be the lowest there, nor its charge the stable one. The cell has one defect for about 100 O, and a uniform background cancels any charge. Its O are matched to the perfect film's by the least movement, which also names any vacant site, and a distance from the defect is from the nearest of that site and its H. r²SCAN and LAK are meta-GGAs, and HSE06 is a screened hybrid. A shift is a core electron's binding energy, as XPS sees it, less its element's mean in the perfect cell. An initial-state shift has no hole, and is that of the depth of r²SCAN's 1s level, for the metals too. A shift with the hole comes from the cost in total energy of taking an electron from one atom's O 1s, In 3d, Ga 2p or Zn 2p shell and out of the cell, while the valence electrons relax, without spin, and the atoms and the other core electrons are held. That cost less the 1s level's depth is set against its mean over eight O, or two atoms of that metal, drawn at random from the perfect cell, and the difference is added to the initial-state shift. A defect's cell is aligned with the perfect one on the levels of the half of the atoms that lie furthest from the defect. The atoms described are any hydroxyl's O, the nearest metal to any H on metal and, where electrons are trapped, the nearby metal or pair of metals whose spheres gain most s electrons in r²SCAN. Beside an H, those must also match the metals that hold the electrons in our DFT code. If that leaves no O or no metal, the most changed one is added, which is that within 4 Å whose 1s level the defect moves most, up or down. In, Ga and Zn count as bonded to O within 2.65, 2.35 and 2.5 Å, and to H within 2.45, 2.2 and 2.25, and H to O within 1.3.", "film's_making": "The film is modelled by 8 cubic, periodic and stoichiometric cells of 168 atoms, with no surface and no hydrogen of their own. A learned potential cooled each from a melt, at 10 K/ps from 1,900 to 700 K, at no pressure. r²SCAN relaxed the cells to zero pressure, though a cube keeps a shear stress of about 1 GPa, and aged them: it put a vacancy (neutral, and +2) or a proton at each O, or a hydride beside each metal atom, relaxed, undid that and relaxed again, and kept any form that was over 0.04 eV lower with no O–O or metal–metal bond. A wider search can still find lower ones. A sputtered or ALD film isn't made so, and its structure may differ.", "known_errors": "An initial-state shift can have the wrong sign beside a defect: in our first 450 or so defects, r²SCAN's hole added 0.4 to 1.0 eV at a hydroxyl, and took 0.3 to 1.0 eV from a metal with trapped electrons, 0.2 ± 0.1 from a hydride's metal and 0.1 ± 0.2 from an O beside a vacancy. Beside a charged defect that was alone, with no free carriers, the shifts would be roughly 0.2 eV higher for each positive charge and lower for each negative one, which can be 100% of them, and that isn't added. The few drawn atoms leave the zero of the shifts with a hole unsure by about 0.04 eV, or 8% of a shift of 0.5 eV. In five defects' cells, a cutoff of 600 eV or four k-points moved r²SCAN's shifts by at most 0.01 eV, or 2% of their mean size. Between gases, such shifts were within about 5% of those of PySCF with all electrons, though each metal had only two or three gases. No larger cell was tried, and no second code has repeated a film.", "lab_check": "Against hydroxyls' measured O 1s shifts in eight crystalline hydroxides and oxyhydroxides, r²SCAN's were 14% (0.16 eV) off on average, mostly too small, which passes our bar of 25%. LAK's and HSE06's were 12% off. In amorphous InGaZnO₄, ZnGa₂O₄ and ZnAl₂O₄, seven separations of O 1s from a metal's line, less the same in that metal's own oxide, were 92% (0.23 eV) off in r²SCAN, which misses that bar, though the sources themselves scatter by 0.1 to 0.3 eV. The shifts of metal–metal bonds in GaSe and InSe had the right sign and were 33% too small, but are too few for a test. No shift at a vacancy or a hydride was checked.", "series": "XPS shifts: added H atoms in amorphous In–Ga–Zn oxide (In:Ga:Zn = 2:2:1)", "cell": {"name": "cell 2, site 108", "atoms_with_no_defect": "In28 Ga28 Zn14 O98", "side_Å": 12.9, "film's_density_g/cm³": 5.88}, "charge": "+1", "hydrogen_is": "a hydroxyl", "atoms_within_4_Å_of_the_defect_or_described_below,_by_their_numbers_in_this_cell,_xyz_in_Å": "H 168: 0.00 0.00 0.00; O 141: 0.54 -0.61 -0.57; O 80: -0.23 1.36 1.06; Ga 47: 2.24 0.29 -0.51; Zn 58: -0.29 -2.43 -0.52; O 85: -2.43 -0.69 0.69; Zn 57: 0.36 2.91 0.06; In 22: -2.27 1.30 1.38; O 108: 2.56 0.45 1.59; In 9: 0.94 1.08 2.76; O 106: 2.22 2.21 -0.29; O 94: -2.70 1.52 -0.88; O 71: -0.81 -2.80 1.42; Ga 52: 0.79 -0.08 -3.15; O 146: 2.24 0.65 -2.38; Ga 40: -1.72 2.11 -2.31; Ga 49: 0.60 -2.40 2.60; O 90: -0.68 1.07 -3.39; O 140: 0.47 -0.83 3.49; O 165: 2.08 -2.55 1.55; O 156: -0.60 3.37 -1.55; O 154: 0.27 -1.84 -3.45; O 133: 3.88 -0.65 -0.30", "atoms": [{"line": "O 1s of atom 141", "is": "a hydroxyl's O", "neighbours_(and_how_many_O_each_metal_has)": "Ga at 1.92 Å (5 O), Zn at 2.00 Å (4 O); H at 0.995 Å", "from_the_defect_Å": 1.0, "in_the_perfect_film": "Ga at 1.84 Å (4 O), Zn at 1.94 Å (4 O), Ga at 1.97 Å (5 O)", "moved_from_there_Å": 0.54, "initial-state_shift_in_r²SCAN_eV": 0.81, "of_which_the_change_from_the_perfect_film_eV": 1.12, "shift_with_the_hole_eV": {"r²SCAN": 1.47, "LAK": 1.6, "HSE06": 1.48}}, {"line": "Ga 2p of atom 52", "is": "the most changed metal within 4 Å", "neighbours": "O at 1.79, 1.87, 1.88 and 2.00 Å; nearest metal Ga at 2.84 Å", "from_the_defect_Å": 3.25, "in_the_perfect_film": "O at 1.86, 1.88, 1.89, 1.97 and 2.19 Å; nearest metal Ga at 2.68 Å", "moved_from_there_Å": 0.2, "initial-state_shift_in_r²SCAN_eV": 0.13, "of_which_the_change_from_the_perfect_film_eV": 0.42, "shift_with_the_hole_eV": {"r²SCAN": 0.18, "LAK": 0.18, "HSE06": 0.19}}], "other_atoms_within_4_Å": {"columns": "the atom (and its neighbours), its distance from the defect in Å, its initial-state shift in r²SCAN, and the change in that from the perfect film, in eV", "rows": ["O 80 (In2Zn) 1.74 -0.20 0.39", "Ga 47 (5 O, was 4 O) 2.31 0.31 0.26", "Zn 58 (4 O) 2.50 0.14 0.16", "O 85 (In2Ga) 2.62 -0.36 0.06", "Zn 57 (4 O) 2.93 -0.19 0.07", "In 22 (6 O) 2.95 -0.33 0.10", "O 108 (In3Ga, was In3) 3.05 0.17 0.54", "In 9 (5 O) 3.11 -0.13 0.26", "O 106 (InGaZn2) 3.15 0.23 -0.20", "O 94 (InGa2) 3.22 -0.21 0.03", "O 71 (In2GaZn) 3.24 0.40 0.05", "O 146 (Ga2Zn) 3.33 -0.48 0.26", "Ga 40 (4 O) 3.57 -0.31 0.07", "Ga 49 (4 O) 3.59 0.14 0.02", "O 90 (Ga2Zn) 3.62 0.13 0.16", "O 140 (InGa2) 3.62 0.18 0.10", "O 165 (In2Ga) 3.63 0.04 0.00", "O 156 (Ga2Zn) 3.76 -0.16 -0.02", "O 154 (Ga3) 3.92 -0.02 0.24", "O 133 (In2Ga2, was InGa2) 3.95 0.49 0.00"]}, "initial-state_shifts_in_r²SCAN_of_the_cell's_97_O_other_than_a_hydroxyl's": {"mean_change_from_the_perfect_film_of_the_13_within_4_Å_eV": 0.12, "greatest_eV": {"here": 0.82, "at_the_same_sites_in_the_perfect_film": 0.96}, "number_over_+0.8_eV": {"here": 1, "at_the_same_sites_in_the_perfect_film": 1}}, "rough_addition_to_the_shifts_beside_the_defect_if_it_were_alone,_with_no_background_or_free_carriers,_as_a_point_charge_in_the_film's_calculated_static_permittivity_eV": 0.21, "mean_seconds_for_one_hole_on_16_vCPUs,_with_the_last_two_starting_from_r²SCAN's_orbitals": {"the start in PBEsol": 254, "r²SCAN": 486, "LAK": 516, "HSE06": 2688}, "run_times": ["r²SCAN ground state, with core levels and field gradients, in VASP, 2 runs (168 to 169 atoms): 610 to 807 s each on 16 vCPUs (AMD EPYC, Intel Xeon).", "single points with a core hole in r²SCAN, then LAK, then HSE06, in VASP, 2 runs (169 atoms): 3,453 to 4,438 s each on 16 vCPUs (AMD EPYC, Intel Xeon).", "LAK ground state, with core levels and field gradients, in VASP (169 atoms): 713 s on 16 vCPUs (Intel Xeon).", "HSE06 ground state, with core levels and field gradients, in VASP (169 atoms): 3,801 s on 16 vCPUs (AMD EPYC)."]}